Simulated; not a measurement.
{"formula": "Cu2ZnGeTe3S", "space_group": "Cm", "property": "electronic permittivity and Born charges", "method": {"name": "HSE06 perturbation theory, with the ions held, on the structure from r²SCAN+rVV10", "program": "dft", "known_error": "In our tests of HSE06 on 19 crystals without moments, the electronic permittivity was typically 2% from the measured one, and at worst 35% too low."}, "notes": ["HSE06, or a U, can also open a gap in a crystal that is really a metal, and an insulator's response then doesn't apply to it.", "The structure's stability wasn't tested in HSE06.", "The remaining notes are on the crystal's structure and ground state.", "The ground state's two gaps alone don't show whether spin–orbit coupling has inverted the bands.", "r²SCAN+rVV10 puts Cu's and Ag's filled d levels too high, so such a compound's gap is typically 0.6 to 1.1 eV too narrow, and can close."], "caution": "Some of these results are doubtful; see the notes after them.", "values": {"electronic_permittivity": null, "refractive_index": null, "principal_refractive_indices": null, "birefringence": null, "reflectance_below_the_gap": null, "electronic_polarisability_Å3_per_formula_unit": null, "electronic_permittivity_tensor": null, "born_charges_e": null}, "structure": {"cell": {"a": 8.185, "b": 8.263, "c": 7.051, "beta": 124.96}, "sites": [["Cu", "4b", 0, 0.2235, 0], ["Zn", "2a", 0.4655, 0, 0.4591], ["Ge", "2a", 0.0059, 0, 0.4673], ["Te", "2a", 0.613, 0, 0.2034], ["Te", "4b", 0.1221, 0.2503, 0.7407], ["S", "2a", 0.112, 0, 0.2246]], "relaxed_in": "r²SCAN+rVV10", "starting_structure": "a calculated one from the Open Quantum Materials Database"}, "ground_state": {"method": "r²SCAN+rVV10", "program": "dft", "energy_above_hull_meV_per_atom": 61, "magnetic_order": "none"}, "notes_on_the_results": {"notes": ["The numbers that follow are only as calculated, and are too unsure to count as results. The response to a field didn't converge with the k-points of our usual mesh, and no finer one was run.", "Electronic permittivity ε∞, with the ions held: 9.49 along b, and from 8.36 to 9.73 in the plane of a and c, with a mean of 9.20. Well below the gap and above the vibrations, the mean gives a refractive index of 3.032, and the birefringence is 0.228.", "Born charges in e, as means over directions: Cu +0.74, Zn +2.21 (principal values +1.80, +2.31 and +2.51), Ge +2.48, Te1 −1.32 (principal values −2.11, −0.97 and −0.88), Te2 −1.27 (principal values −2.01, −1.20 and −0.61), S −2.30 (principal values −3.16, −2.10 and −1.64).", "The crystal has no gap in r²SCAN+rVV10, and a separate run found one of 0.49 eV in HSE06. Band gap in HSE06, with spin–orbit coupling: 0.38 eV, against 0.49 eV without it. With it the least direct gap is 0.61 eV.", "Where the gap without exact exchange is narrow or closed, as it is here, HSE06's electronic permittivity can be far off."]}, "run_times": {"this_property": ["HSE06 single point (8 atoms, 45 k-points): 20 s on 16 vCPUs (AMD EPYC).", "HSE06 DFPT permittivity and Born charges with their ground state (8 atoms, 45 k-points): 20 min on 16 vCPUs (AMD EPYC).", "Together these used 5.3 vCPU-hours."]}}